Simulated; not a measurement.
{"formula": "NbWTe4", "space_group": "Cm", "property": "relaxed structure and formation energy", "method": {"name": "r²SCAN+rVV10", "program": "dft", "known_error": "On layered crystals in our tests, it missed measured formation enthalpies by 0.08 eV per atom and volumes by 1.9% on average. Its competing phases and elements may have used any of our builds. Put on one zero, their energies agreed within 0.13 meV per atom in nine of ten, but about one magnetic run in fifty ended in another state."}, "notes": ["The values with spin–orbit coupling rest on a further run, with no atom moved. All the others leave it out.", "The hull is built from a list of measured and predicted phases of these elements, in the same method. Most of those were relaxed by a learned potential and then loosely by DFT, which in a few left the potential's cell as it was.", "In our tests the cohesive energies of 22 transition metals missed by 0.4 eV per atom on average, and a compound carries its elements' errors in proportion.", "The states at the Fermi level are averaged over about 0.1 eV.", "A label such as Te1 counts that element's sites, in the structure's order.", "The formation energy is relative to bcc Nb, bcc W and trigonal Te.", "Our list of phases has no other structure of this formula, so none was compared."], "structure": {"cell": {"a": 14.502, "b": 3.546, "c": 6.52, "beta": 110.8}, "sites": [["Nb", "2a", 0, 0, 0], ["W", "2a", 0.4858, 0, 0.6293], ["Te", "2a", 0.0956, 0, 0.4746], ["Te", "2a", 0.389, 0, 0.167], ["Te", "2a", 0.6467, 0, 1.0096], ["Te", "2a", 0.8408, 0, 0.6114]], "relaxed_in": "r²SCAN+rVV10", "before_relaxation": {"source": "a calculated one from the Alexandria database", "space_group": "Cm", "cell": {"a": 15.774, "b": 3.379, "c": 6.569, "beta": 102.81}, "sites": [["Nb", "2a", 0, 0, 0], ["W", "2a", 0.4894, 0, 0.6318], ["Te", "2a", 0.0931, 0, 0.441], ["Te", "2a", 0.3928, 0, 0.2012], ["Te", "2a", 0.6353, 0, 0.9509], ["Te", "2a", 0.8564, 0, 0.6648]]}}, "values": {"formation_energy_eV_per_atom": -0.312, "energy_above_hull_meV_per_atom": 18, "cohesive_energy_eV_per_atom": 4.51, "band_gap_eV": 0.0, "states_at_fermi_level_per_eV_per_atom": 0.38, "unenhanced_sommerfeld_coefficient_mJ_per_K2_per_mol_of_atoms": 0.9, "density_g_per_cm3": 8.34, "volume_Å3_per_atom": 26.12, "magnetic_order": "none", "formation_energy_with_spin_orbit_eV_per_atom": -0.304, "band_gap_with_spin_orbit_eV": 0.0, "states_at_fermi_level_with_spin_orbit_per_eV_per_atom": 0.38, "dimensions_of_bonding": 2, "is_polar": true, "nearest_neighbours_Å": {"W–Te": 2.72, "Nb–Te": 2.75}, "neighbours": {"Nb": "6 Te at 2.75 to 2.91 Å, 2 W at 2.95 Å and 2 Nb at 3.55 Å [NbTe₆ octahedron, angles 73 to 114°]", "W": "6 Te at 2.72 to 2.84 Å and 2 Nb at 2.95 Å [WTe₆ octahedron, angles 75 to 116°]", "Te1": "2 W at 2.80 Å and 1 Nb at 2.91 Å", "Te2": "1 W at 2.84 Å and 2 Nb at 2.86 Å", "Te3": "1 W at 2.74 Å and 2 Nb at 2.75 Å", "Te4": "2 W at 2.72 Å and 1 Nb at 2.76 Å"}, "shortest_distances_of_other_pairs_Å": {"W–W": 3.55}, "lowest_mixture_of_other_formulas": [{"formula": "NbTe2", "space_group": "C2/m", "share_of_atoms": 0.5, "formation_energy_eV_per_atom": -0.547, "structure_is_from": "the Materials Project"}, {"formula": "WTe2", "space_group": "Pmn2_1", "share_of_atoms": 0.5, "formation_energy_eV_per_atom": -0.115, "structure_is_from": "the Materials Project"}], "energy_above_that_mixture_meV_per_atom": 18}, "notes_on_the_results": {"notes": ["DFT reaches this structure both by itself and after a learned potential has taken the relaxation's first steps. No distortion of lower symmetry was looked for, except any that an order of spins or orbitals brings, so the crystal may be unstable against one.", "Through its 6 Te, Nb shares edges with 2 Nb and 4 W. Through its 6 Te, W shares edges with 4 Nb and 2 W.", "The strongest bonds, judged by their lengths, form layers, and the shortest contact between those is Te–Te at 3.74 Å.", "No lower state came from starting with parallel or opposed spins. The first, coarse run had moments, which died in the relaxation."]}, "run_times": {"relaxation_and_ground_state": ["The learned potential PET-MAD, first guess at the structure, which DFT may not use (6 atoms): 12 s on 4 vCPUs (AMD EPYC).", "r²SCAN+rVV10 single point, 6 runs (6 atoms): from 13 s to 19 s (both of those: 60 k-points, spin-polarised) on 4 vCPUs (AMD EPYC), summing to 92 s.", "r²SCAN+rVV10 single point, 7 runs (spin-polarised, light settings): from 8 s (6 atoms, 225 k-points) to 25 s (12 atoms, 120 k-points) on 16 vCPUs (AMD EPYC), summing to 1.9 min.", "r²SCAN+rVV10 relaxation, 4 runs (6 atoms): from 18 s (96 k-points, 13 steps) to 39 s (288 k-points, spin-polarised, 10 steps) on 16 vCPUs (AMD EPYC), summing to 2.1 min.", "r²SCAN+rVV10 relaxation (6 atoms, 96 k-points, 7 steps): 27 s on 4 vCPUs (AMD EPYC).", "r²SCAN+rVV10 single point with band energies (6 atoms, 288 k-points, bands at 404 k-points): 15 s on 16 vCPUs (AMD EPYC).", "r²SCAN+rVV10 single point with density of states (6 atoms, 135 k-points, 1,080-point k-mesh for the density of states): 10 s on 16 vCPUs (AMD EPYC).", "r²SCAN+rVV10+SOC single point with density of states (6 atoms, 135 k-points, 1,080-point k-mesh for the density of states): 40 s on 16 vCPUs (AMD EPYC).", "Together these used 91 vCPU-minutes."]}}